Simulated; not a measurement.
{"formula": "LaNiPdSbAs", "space_group": "P4/nmm", "property": "Mössbauer parameters", "of": {"nucleus": "121Sb"}, "method": {"name": "r²SCAN", "program": "dft", "known_error": "In our tests its isomer shifts missed 16 measured ones by 0.5 mm/s on average, and its quadrupole couplings missed 83 measured ones of various elements, three of them Sb's, by 10% in the median."}, "notes": ["The parameters are for atoms at rest. Velocities are for the γ ray of 37.13 keV. The coupling is eQVzz, for the ground level's tabulated quadrupole moment Q of −543 mb (Stone, IAEA, INDC(NDS)-0833, 2021).", "The isomer shift is against InSb, from the density at the nucleus by a straight line that is fitted to the measured shifts of 16 sites. In our tests that line put InSb itself at +0.47 mm/s, and not at zero. How well it ranks similar crystals hasn't been tested.", "Spin–orbit coupling is left out, which can move the gradients at and beside Sb. In our tests it moved some heavy elements' by next to nothing, and Bi's in Bi₂Se₃ by over half."], "values": {"sites": {"Sb": {"isomer_shift_mm_per_s": 0.15, "quadrupole_coupling_mm_per_s": 8.98, "Vzz_1e21_V_per_m2": -20.5, "asymmetry": 0, "Vzz_axis": "along c"}}}, "structure": {"origin_choice": 2, "cell": {"a": 4.471, "c": 9.908}, "sites": [["La", "2c", 0.25, 0.25, 0.2345], ["Ni", "2c", 0.25, 0.25, 0.6264], ["Pd", "2a", 0.75, 0.25, 0], ["Sb", "2b", 0.75, 0.25, 0.5], ["As", "2c", 0.25, 0.25, 0.8618]], "relaxed_in": "r²SCAN", "starting_structure": "a calculated one from the Open Quantum Materials Database"}, "ground_state": {"method": "r²SCAN", "program": "dft", "energy_above_hull_meV_per_atom": 50, "magnetic_order": "none"}, "notes_on_the_results": {"notes": ["By Löwdin's projections, Sb's valence shell holds 1.63 s and 3.51 p electrons, of which the p orbital along the axis of Vzz holds 1.32 electrons, and the two across it 1.10 each on average. These counts move charge from anions to cations, so they compare only between sites with like neighbours, and to about 0.03 electron. In our tests such counts followed large changes of a gradient, but not always those of about 10%. In a few test crystals an s electron was worth about −19 mm/s of shift, and a p electron +1."]}, "run_times": {"this_property": ["r²SCAN single point with electric field gradients, 2 runs (10 atoms): 19 s (968 k-points) and 26 s (1,944 k-points) on 16 vCPUs (Intel Xeon).", "r²SCAN single point (10 atoms, 432 k-points): 59 s on 4 vCPUs (Intel Xeon).", "Together these used 16 vCPU-minutes."]}}